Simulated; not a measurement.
{"formula": "CuInS2", "space_group": "I-42d", "property": "barrier to an ion's migration", "of": {"ion": "Cu", "charge": 1, "mechanism": "vacancy", "path": "the easiest"}, "method": {"name": "r²SCAN in a supercell, on paths from nudged elastic bands in the learned potential PET-MAD", "program": "The DFT code, with UPET 0.3.1 and ASE 3.30 for the paths", "known_error": ""}, "notes": ["The barrier is the least energy, above the lowest form of one isolated vacancy, at which the hops that were found join into an endless path. The energy to make the vacancy, its binding to other defects, and zero-point motion are left out.", "The supercell has 64 atoms and repeats every 11.0 Å, with the crystal's lattice held. The vacancy is made by removing Cu⁺, against a uniform background charge, so no polaron goes with it.", "The potential's own figures, the neighbours at the saddle and the size corrections come from structures that the learned potential PET-MAD relaxed and DFT didn't. The potential was trained on r²SCAN, and has no notion of charge.", "Each energy has its own size correction, for the strain between the defect and its periodic copies, which the potential finds in a cell of 320 atoms.", "The search follows a limited number of forms and hops, and can miss a lower path.", "Fixed settings of the search for hops, unless a run says otherwise: BFGS relaxes the defect's forms to 0.015 eV/Å or for 150 steps, whichever comes first. Each hop is first relaxed halfway along, in up to 5 of the roomiest ways past the atoms in between. Only hops that may bear on a barrier, and a few more, get a band, by one of those ways. Another way gets one only if its middle lies below that band's top, so a lower way can be missed. A band starts with 5 to 9 images between its ends, and has springs of 1 eV/Å² and the improved tangent. FIRE moves it to 0.3 eV/Å or for 25 steps, and then, with its top image climbing and looser limits for the others, to 0.04 eV/Å or for 80 steps. A band that passes a resting place is split there. A top image that hasn't settled is then moved on its own, by BFGS. A hop is given up if its ends relax to other places, if over 0.12 eV/Å is left on its top image, or if an atom jumps over 2.2 Å between images. In a larger cell BFGS relaxes each form and saddle to 0.01 eV/Å or for 110 steps, with a saddle kept from moving along its unstable mode, or along its band if none is found. It counts as lost there if its fastest atom's distance to one of its 4 nearest neighbours changes by over 0.3 Å. Any band still running 120 minutes into the search is stopped, and so is any relaxation at 180 minutes.", "Fixed settings of the denser bands in PET-MAD: up to 12 hops that still have no saddle, and may decide the easiest path or the barrier that was asked for, get such bands from two starts, and keep the lower. Those have 7 to 35 images between their ends, whatever number the run has set, and springs of 5 eV/Å². FIRE moves them whole for up to 250 steps, and only then do their top images climb, by BFGS. They are given up 220 minutes into the search, and in this potential the search's other two limits on time are 180 minutes longer than usual.", "Fixed settings of DFT's correction of a hop: it takes up to 10 quasi-Newton steps, which start from the potential's force constants and move no atom over 0.2 Å. They end once the next is predicted to change the energy by under 0.02 eV, or 0.06 after the last that is allowed, and that change is added. A saddle whose first forces reach 0.15 eV/Å (rms) is also tested by a step off it, if any step is left.", "The remaining notes are on the crystal's structure and ground state.", "r²SCAN puts Cu's and Ag's filled d levels too high, so such a compound's gap is typically 0.6 to 1.1 eV too narrow, and can close."], "structure": {"cell": {"a": 5.522, "c": 11.131}, "sites": [["Cu", "4a", 0, 0, 0], ["In", "4b", 0, 0, 0.5], ["S", "8d", 0.2217, 0.25, 0.125]], "relaxed_in": "r²SCAN", "starting_structure": "a measured one from the Crystallography Open Database"}, "values": {"barrier_eV": 1.17, "path_crosses_the_crystal": "in all three directions", "hops_calculated_in_DFT": [{"between": "two Cu sites", "length_Å": 3.92, "direction": "along ⟨201⟩", "saddle_above_the_lowest_form_eV": 1.17}, {"between": "two Cu sites", "length_Å": 5.52, "direction": "along a", "saddle_above_the_lowest_form_eV": 1.38}], "neighbours_of_the_moving_ion": {"at_the_limiting_saddle": "3 S at 2.17 to 2.39 Å and 1 In at 2.79 Å", "nearest_other_atom_there": "S at 3.41 Å", "nearest_S_there_had_they_not_moved": "1.92 to 2.53 Å", "nearest_S_when_it_is_on_its_lattice_site": "4 at 2.31 Å"}, "size_correction_in_the_barrier_eV": 0.0, "by_the_learned_potential_alone": {"barrier_eV": 1.11, "energies_along_the_limiting_hop_without_size_correction_eV": [0.0, 0.13, 0.41, 0.93, 1.12, 0.99, 0.46, 0.13, 0.0], "limiting_hop_bows_by_Å": 1.0}}, "ground_state": {"method": "r²SCAN", "program": "dft", "energy_above_hull_meV_per_atom": 0, "magnetic_order": "none"}, "notes_on_the_results": {"notes": ["For the lowest vacancy, the limiting saddle and the other saddle, DFT's energy is that of a structure which the potential relaxed and DFT didn't, since DFT's forces on it were already small.", "On the potential's vacancy and saddle, r²SCAN found forces of 0.03 eV/Å (rms), for which the change from relaxing, under 0.02 eV, was only estimated.", "In the supercell the potential has 1.12 eV for the saddle that limits its own easiest path, and on the same structures, with no atom moved, a second potential, PET-OMat, has 1.15 eV."]}, "run_times": {"this_property": ["The learned potential PET-MAD, relaxations and nudged elastic bands for a vacancy's hops, then single points of the smaller cell in PET-OMat (63 atoms, at least 2 paths, minima and saddles relaxed again with 319 atoms): 3.2 min on 16 vCPUs (AMD EPYC).", "The learned potential PET-MAD, finite-difference Hessian to precondition DFT's steps, 3 runs (63 atoms): 41 to 46 s each on 4 vCPUs, summing to 2.2 min.", "r²SCAN single point, 3 runs (63 atoms, 9 k-points, charged cell): 22 to 33 s each on 16 vCPUs (AMD EPYC), summing to 83 s.", "Together these used 82 vCPU-minutes."]}}